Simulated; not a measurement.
{"formula": "TlCuTe", "space_group": "P-6m2", "property": "relaxed structure and formation energy", "method": {"name": "r²SCAN+rVV10", "program": "our DFT code"}, "notes": ["A learned potential took the relaxation's first steps, and DFT finished it. No distortion of lower symmetry was looked for, except any that an order of spins or orbitals brings, so the crystal may be unstable against one.", "The values with spin–orbit coupling rest on a further run, with no atom moved. All the others leave it out. In our tests on six compounds, our DFT code and VASP differed by 0.01 eV per atom on average in the coupling's effect on the formation energy.", "The hull is built from a list of measured and predicted phases of these elements, in the same method. Most of those were relaxed by a learned potential and then loosely by DFT, which in a few left the potential's cell as it was.", "In our tests the cohesive energies of 22 transition metals missed by 0.4 eV per atom on average, and a compound carries its elements' errors in proportion.", "Without spin–orbit coupling, which lowers free atoms of Tl, Pb, Bi and Po, the cohesive energy is too high.", "The states at the Fermi level are averaged over about 0.1 eV.", "The formation energy is relative to hcp Tl, fcc Cu and trigonal Te.", "r²SCAN+rVV10 puts Cu's and Ag's filled d levels too high, so such a compound's gap is typically 0.6 to 1.1 eV too narrow, and can close."], "structure": {"cell": {"a": 4.371, "c": 4.938}, "sites": [["Tl", "1a", 0, 0, 0], ["Cu", "1d", "1/3", "2/3", 0.5], ["Te", "1f", "2/3", "1/3", 0.5]], "relaxed_in": "r²SCAN+rVV10", "before_relaxation": {"source": "a calculated one from the Alexandria database", "space_group": "P-6m2", "cell": {"a": 4.431, "c": 5.059}, "sites": [["Tl", "1a", 0, 0, 0], ["Cu", "1d", "1/3", "2/3", 0.5], ["Te", "1f", "2/3", "1/3", 0.5]]}}, "values": {"formation_energy_eV_per_atom": -0.167, "energy_above_hull_meV_per_atom": 50, "cohesive_energy_eV_per_atom": 3.16, "band_gap_eV": 0.0, "states_at_fermi_level_per_eV_per_atom": 0.16, "unenhanced_sommerfeld_coefficient_mJ_per_K2_per_mol_of_atoms": 0.39, "density_g_per_cm3": 8.04, "volume_Å3_per_atom": 27.24, "magnetic_order": "none", "formation_energy_with_spin_orbit_eV_per_atom": -0.123, "band_gap_with_spin_orbit_eV": 0.0, "states_at_fermi_level_with_spin_orbit_per_eV_per_atom": 0.14, "dimensions_of_bonding": 3, "is_polar": false, "nearest_neighbours_Å": {"Cu–Te": 2.52, "Tl–Cu": 3.53}, "neighbours": {"Tl": "6 Cu at 3.53 Å and 6 Te at 3.53 Å [TlTe₆ trigonal prism]", "Cu": "3 Te at 2.52 Å and 6 Tl at 3.53 Å [CuTe₃ trigonal plane]", "Te": "3 Cu at 2.52 Å and 6 Tl at 3.53 Å [TeCu₃ trigonal plane]"}, "lowest_mixture_of_other_formulas": [{"formula": "TlCu2Te2", "space_group": "I4/mmm", "share_of_atoms": 0.476, "formation_energy_eV_per_atom": -0.184, "structure_is_from": "the Materials Project"}, {"formula": "Tl5Te3", "space_group": "I4/mcm", "share_of_atoms": 0.381, "formation_energy_eV_per_atom": -0.338, "structure_is_from": "the Materials Project"}, {"formula": "Cu", "share_of_atoms": 0.143}], "energy_above_that_mixture_meV_per_atom": 50}, "notes_on_the_results": {"notes": ["Through its 6 Te, Tl shares faces with 2 Tl, edges with 6 Tl and 6 Cu, and corners with 12 Tl (Tl–Te–Tl 138°) and 6 Cu. Through its 3 Te, Cu shares edges with 6 Tl, and corners with 6 Tl and 6 Cu (Cu–Te–Cu 120°).", "Another structure of this formula, one built by analogy with a form of TlAgTe, in space group Pnma, lies 2 meV per atom above the crystal, which counts as a tie, and its volume is about 11% smaller.", "The relaxed crystal is itself among the listed phases, one from Alexandria.", "No lower state came from starting with parallel spins.", "It has no gap, as the valence and conduction bands overlap, by at least 0.63 eV.", "With spin–orbit coupling it has no gap, as the valence and conduction bands overlap by at least 1.10 eV. Without it there is none, as they overlap by at least 0.63 eV. The two overlaps come from different k-points, so a change in them needn't all be the coupling's."], "on_the_method": {"known_error": "On compounds with a large volume per atom in our tests, it missed measured formation enthalpies by 0.06 eV per atom and volumes by 1.7% on average. Its competing phases and elements may have used any of our builds. Put on one zero, their energies agreed within 0.13 meV per atom in nine of ten, but about one magnetic run in fifty ended in another state."}}, "run_times": {"relaxation_and_ground_state": ["The learned potential PET-MAD, first guess at the structure, which DFT may not use (3 atoms): 13 s on 4 vCPUs (AMD EPYC).", "Our DFT code, r²SCAN+rVV10 single point, 4 runs (3 atoms): from 6 s (448 k-points, light settings) to 10 s (448 k-points, spin-polarised, light settings) on 4 vCPUs (Intel Xeon), summing to 29 s.", "Our DFT code, r²SCAN+rVV10 relaxation, 2 runs (3 atoms): 8 s (648 k-points, 5 steps) and 14 s (3,150 k-points, 4 steps) on 4 vCPUs (AMD EPYC 9R45).", "Our DFT code, r²SCAN+rVV10 single point with band energies, 4 runs (3 atoms, 648 k-points): from 6 s (bands at 21 k-points) to 28 s (bands at 641 k-points) on 4 vCPUs (Intel Xeon), summing to 58 s.", "Our DFT code, r²SCAN+rVV10 single point with density of states (3 atoms, 2,028 k-points): 19 s on 4 vCPUs (Intel Xeon).", "Our DFT code, r²SCAN+rVV10+SOC single point with density of states (3 atoms, 2,028 k-points): 39 s on 4 vCPUs (Intel Xeon).", "Our DFT code, r²SCAN+rVV10+SOC single point with band energies (3 atoms, 2,028 k-points, bands at 11 k-points): 59 s on 4 vCPUs (Intel Xeon Platinum 8259CL).", "Together these used 16 vCPU-minutes."]}}